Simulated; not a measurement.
{"material": "amorphous Zr₉₃Lu₇ oxide", "family": "amorphous high-κ oxides", "design": {"base": "Zr", "second": "Lu", "second_percent": 7, "third": null, "third_percent": 0, "fourth": null, "fourth_percent": 0, "nitrogen": 0}, "nominal_atomic_percent": {"Lu": 2.36, "O": 66.27, "Zr": 31.37}, "method": "One cell of this glass, which learned potentials quenched from the melt and DFT then relaxed. One cell's values scatter about the glass's. Springs kept the hot anions from pairing. So fast a quench leaves more disorder than a real glass has, and the composition may really crystallise or unmix. VASP then calculated the cells in r²SCAN+rVV10 at one k-point, without spin. A cell counts as relaxed if no force is over 0.15 eV/Å. A learned potential proposes how the ions follow a strain or a field, and directions in which it slides are pinned. That can leave one cell's modulus a fifth too high. The moduli are Voigt's averages, an upper bound. Neighbours are counted within 1.32 times the cation's usual distance to its three nearest anions, and their means are over the cations. The mean bond length averages each kind of bond's median. The formation energy is from the elements' crystals and molecules, whose runs had their own cutoff and k-meshes, with no correction. The electrons' responses are plain r²SCAN's. The spectrum is of independent electrons on a finer mesh, with the empty bands raised by HSE06's shift. Tauc's line is fitted where α is 30,000 to 200,000 per cm, and no gap is given where it ends well below the cells' lowest transitions. The index is at 633 nm, from ε∞ in a finite field, with that spectrum's dispersion.", "check_against_measurements": {"summary": "Against measurements on dense films and bulk glasses of oxides and oxynitrides, this method's mean error, and its root-mean-square error in a change, were: density 1% low and 5% (45 cases); Young's modulus 18% low and 21% (29 cases); index 1% high and 3% (34 cases); dielectric constant κ 3% low and 37% (76 cases); Tauc gap 13% low and 23% (31 cases, and 1 with no value). Over amorphous materials of all sorts, they were 1% high and 2% for 50 bond lengths, and 1% high and 13% for 53 coordination numbers. No formation energy or thermal conductivity was compared.", "properties": {"density": {"bar": "met", "least_change_taken_as_resolved": "12%"}, "Young's modulus": {"bar": "missed, with an error in a change of 21% (23% among films), against a bar of 11% and 64% for predicting no change", "least_change_taken_as_resolved": "26%"}, "refractive index": {"bar": "missed, with an error in a change of 4.1% among films, against a bar of 3.5% and 19% for predicting no change", "least_change_taken_as_resolved": "7%"}, "dielectric constant κ": {"bar": "missed, with an error in a change of 37% (45% among films), against a bar of 15% and 90% for predicting no change", "least_change_taken_as_resolved": "57%"}, "Tauc gap": {"bar": "missed, with an error in a change of 23%, against a bar of 9% and 39% for predicting no change", "least_change_taken_as_resolved": "26%"}, "mean bond length": {"bar": "missed, with an error in a change of 2.7% among films, against a bar of 2% and 22% for predicting no change", "least_change_taken_as_resolved": "4%"}, "mean coordination number": {"bar": "missed, with an error in a change of 13% (15% among films), against a bar of 10% and 69% for predicting no change", "least_change_taken_as_resolved": "17%"}}}, "known_limit": "In the comparison with measurements, five of nine films with much La or Zr had a calculated κ of 1.6 to 1.8 times the measured one, though two of LaLuO₃ had a third too little. So a rise in κ that comes from adding either may not be real.", "atoms_in_the_cell": {"Lu": 2, "O": 67, "Zr": 32}, "density_g_per_cm3": 5.715, "youngs_modulus_gpa": 133.548, "mean_coordination": 6.529, "mean_bond_length_angstrom": 2.142, "formation_energy_ev_per_atom": -3.67, "bulk_modulus_gpa": 100.114, "shear_modulus_gpa": 52.262, "failures": [], "structure_from_the_learned_potential": {"cubic_cell_side_angstrom": 10.827, "positions_angstrom": {"Lu": [[8.564, 8.096, 8.109], [0.066, 5.761, 2.573]], "O": [[10.416, 10.12, 3.933], [1.99, 9.057, 3.948], [9.447, 1.047, 7.784], [2.078, 7.959, 6.482], [8.358, 3.85, 7.322], [7.788, 7.183, 3.609], [4.027, 2.838, 3.744], [7.289, 1.484, 9.051], [8.54, 1.047, 5.372], [5.346, 0.602, 7.459], [4.239, 6.128, 1.029], [1.272, 1.395, 3.745], [1.403, 6.689, 1.193], [8.17, 4.353, 4.569], [4.16, 8.706, 9.726], [6.039, 1.092, 3.534], [1.979, 7.212, 9.337], [2.325, 5.493, 7.328], [9.653, 7.257, 1.192], [3.178, 3.267, 1.381], [4.525, 0.33, 1.679], [3.783, 7.199, 4.254], [2.684, 3.53, 5.508], [7.227, 9.209, 1.172], [1.918, 0.768, 1.16], [7.27, 6.881, 6.647], [3.668, 2.428, 7.541], [7.699, 6.139, 9.059], [9.42, 2.096, 3.277], [10.558, 7.534, 3.705], [0.215, 4.304, 4.153], [5.451, 9.16, 4.5], [7.784, 9.762, 3.675], [6.318, 2.398, 5.892], [7.225, 9.745, 7.147], [8.862, 3.873, 10.304], [5.358, 2.921, 0.155], [0.058, 4.508, 8.208], [10.721, 8.552, 7.727], [2.282, 8.999, 1.325], [6.947, 6.185, 0.95], [9.055, 4.801, 1.866], [8.043, 1.116, 1.057], [3.535, 0.166, 5.348], [10.132, 6.915, 9.594], [10.44, 6.385, 6.193], [2.409, 5.359, 3.253], [0.598, 3.422, 1.562], [9.08, 8.711, 5.84], [2.595, 3.936, 9.632], [4.83, 5.638, 6.675], [0.087, 2.81, 6.283], [6.875, 8.609, 9.505], [6.887, 3.295, 2.376], [5.538, 0.002, 10.105], [9.288, 9.836, 9.492], [5.515, 3.899, 8.78], [4.6, 8.421, 7.033], [4.958, 6.269, 9.412], [0.982, 1.954, 8.653], [3.306, 1.252, 9.931], [10.548, 9.626, 1.386], [5.506, 5.15, 3.843], [0.608, 10.588, 6.335], [1.402, 9.889, 9.824], [4.775, 8.507, 1.752], [10.379, 1.886, 10.585]], "Zr": [[0.126, 10.536, 8.398], [9.201, 8.708, 2.688], [7.7, 10.657, 10.504], [7.449, 0.991, 7.066], [3.087, 7.223, 2.276], [1.96, 3.309, 3.217], [6.686, 5.132, 7.666], [1.192, 10.384, 2.611], [9.323, 2.736, 1.32], [3.593, 6.969, 8.08], [0.59, 8.17, 0.062], [7.238, 8.338, 5.241], [5.51, 9.605, 8.368], [5.998, 9.993, 2.729], [1.911, 3.454, 7.481], [1.628, 2.35, 10.764], [3.398, 10.328, 0.097], [4.251, 4.563, 10.524], [4.282, 1.907, 5.669], [0.223, 8.565, 5.488], [3.897, 5.284, 4.908], [8.731, 5.832, 10.765], [9.737, 2.855, 8.72], [5.011, 2.274, 2.05], [0.613, 6.527, 7.999], [5.094, 1.919, 9.104], [10.556, 1.108, 5.086], [5.703, 7.62, 0.177], [7.558, 2.347, 4.108], [7.236, 5.351, 2.93], [9.85, 4.52, 5.757], [3.497, 8.986, 5.311]]}}, "structure_relaxed_by_dft": {"cubic_cell_side_angstrom": 10.805, "positions_angstrom": {"Lu": [[8.551, 8.038, 8.059], [0.089, 5.729, 2.544]], "O": [[10.408, 10.07, 3.945], [2.027, 8.972, 3.883], [9.443, 1.002, 7.748], [2.114, 7.911, 6.47], [8.32, 3.71, 7.293], [7.733, 7.207, 3.604], [4.003, 2.889, 3.78], [7.343, 1.494, 9.081], [8.484, 1.046, 5.366], [5.362, 0.651, 7.45], [4.215, 6.174, 1.016], [1.262, 1.372, 3.766], [1.404, 6.698, 1.173], [8.153, 4.39, 4.588], [4.156, 8.705, 9.649], [6.004, 1.143, 3.574], [1.979, 7.22, 9.323], [2.33, 5.457, 7.382], [9.618, 7.247, 1.18], [3.158, 3.262, 1.406], [4.533, 0.416, 1.666], [3.851, 7.16, 4.231], [2.652, 3.522, 5.524], [7.21, 9.161, 1.146], [1.919, 0.766, 1.173], [7.232, 6.854, 6.582], [3.635, 2.402, 7.557], [7.7, 6.073, 8.975], [9.406, 2.108, 3.312], [10.527, 7.488, 3.703], [0.219, 4.3, 4.175], [5.428, 9.203, 4.435], [7.774, 9.776, 3.662], [6.278, 2.488, 5.898], [7.234, 9.772, 7.12], [8.831, 3.846, 10.3], [5.347, 2.967, 0.171], [0.011, 4.478, 8.155], [10.727, 8.51, 7.714], [2.259, 8.998, 1.297], [6.918, 6.181, 0.919], [9.038, 4.806, 1.854], [7.974, 1.039, 1.14], [3.505, 0.156, 5.374], [10.113, 6.877, 9.575], [10.42, 6.372, 6.202], [2.388, 5.358, 3.24], [0.569, 3.412, 1.579], [9.062, 8.676, 5.82], [2.553, 3.924, 9.642], [4.819, 5.578, 6.6], [0.097, 2.762, 6.279], [6.875, 8.586, 9.454], [6.98, 3.268, 2.334], [5.555, 0.004, 10.082], [9.341, 9.761, 9.522], [5.496, 3.891, 8.744], [4.656, 8.397, 6.975], [4.941, 6.256, 9.371], [0.948, 1.933, 8.677], [3.303, 1.265, 9.935], [10.525, 9.62, 1.396], [5.498, 5.065, 3.694], [0.635, 10.53, 6.323], [1.444, 9.89, 9.799], [4.732, 8.583, 1.695], [10.304, 1.834, 10.609]], "Zr": [[0.152, 10.505, 8.38], [9.179, 8.68, 2.692], [7.733, 10.618, 10.48], [7.434, 1.075, 7.074], [3.069, 7.259, 2.288], [1.921, 3.281, 3.239], [6.658, 5.075, 7.575], [1.193, 10.359, 2.613], [9.233, 2.714, 1.349], [3.585, 6.981, 8.041], [0.569, 8.176, 0.045], [7.187, 8.378, 5.243], [5.52, 9.609, 8.324], [6.01, 10.038, 2.682], [1.889, 3.432, 7.483], [1.598, 2.345, 10.773], [3.408, 10.306, 0.105], [4.211, 4.593, 10.511], [4.262, 1.903, 5.679], [0.222, 8.51, 5.49], [3.915, 5.214, 4.821], [8.698, 5.812, 10.717], [9.694, 2.802, 8.732], [5.015, 2.335, 2.075], [0.621, 6.488, 8.006], [5.072, 1.932, 9.128], [10.509, 1.066, 5.099], [5.68, 7.634, 0.158], [7.537, 2.39, 4.135], [7.258, 5.378, 2.905], [9.847, 4.492, 5.775], [3.511, 8.951, 5.283]]}}, "run_times": ["melt and quench on the learned potential PET-MAD-S 1.6 (with VASP's single points, to correct its pressure), 6 runs (98 to 101 atoms): 5,447 to 6,022 s each on 4 vCPUs (AMD EPYC).", "r²SCAN+rVV10 relaxation in VASP, 6 runs (98 to 101 atoms): 518 to 3,337 s each on 16 vCPUs (AMD EPYC, Intel Xeon).", "r²SCAN response to a field in VASP, 4 runs (98 to 101 atoms): 1,429 to 2,512 s each on 16 vCPUs (AMD EPYC, Intel Xeon).", "r²SCAN+rVV10 force constants in VASP, 4 runs (98 to 101 atoms): 626 to 901 s each on 16 vCPUs (AMD EPYC).", "r²SCAN+rVV10 elastic constants in VASP, 6 runs (98 to 101 atoms): 982 to 1,820 s each on 16 vCPUs (AMD EPYC, Intel Xeon).", "HSE06 levels in VASP, 4 runs (98 to 101 atoms): 272 to 414 s each on 16 vCPUs (AMD EPYC, Intel Xeon).", "r²SCAN optical spectrum in VASP, 4 runs (98 to 101 atoms): 484 to 1,004 s each on 16 vCPUs (AMD EPYC, Intel Xeon)."]}